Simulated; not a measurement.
{"formula": "Ca(H2SO4)2(HSO4)2", "space_group": "P-1", "property": "refractive index and optical absorption", "method": {"name": "r²SCAN+rVV10 by independent particles, moved to HSE06's gap, without excitons, local fields, phonons or spin–orbit coupling", "program": "dft", "known_error": "In our tests on 54 crystals with direct gaps over 1.2 eV, it missed the refractive index measured below the gap by 3% on average, while Abbe numbers were about a quarter too high, and absorption near the edge was often only half the measured."}, "notes": ["Local fields would lower the index and the absorption most for light polarised perpendicular to its chains.", "The onsets share the error of HSE06's gap. In our tests on 19 crystals other than halides to which it gave over 6 eV, HSE06 missed the measured gap, mostly an edge of absorption, by 0.65 eV on average, and was usually too narrow.", "The remaining notes are on the crystal's structure and ground state.", "The gap in r²SCAN+rVV10 is typically 20 to 30% too narrow, by our tests."], "caution": "The crystal's structure or ground state is in some doubt; see the notes after the results.", "structure": {"cell": {"a": 5.262, "b": 7.854, "c": 8.13, "alpha": 88.18, "beta": 73.66, "gamma": 78.32}, "sites": [["Ca", "1a", 0, 0, 0], ["H", "2i", 0.2522, 0.0333, 0.4141], ["H", "2i", 0.2896, 0.4723, 0.6553], ["H", "2i", 0.3273, 0.5304, 0.1911], ["S", "2i", 0.0806, 0.3398, 0.26], ["S", "2i", 0.4697, 0.8205, 0.2481], ["O", "2i", 0.0325, 0.754, 0.8418], ["O", "2i", 0.1468, 0.5452, 0.6054], ["O", "2i", 0.2266, 0.464, 0.1349], ["O", "2i", 0.2594, 0.2406, 0.3489], ["O", "2i", 0.2732, 0.1276, 0.7744], ["O", "2i", 0.3482, 0.8738, 0.1101], ["O", "2i", 0.273, 0.9045, 0.4202], ["O", "2i", 0.4896, 0.6325, 0.2758]], "relaxed_in": "r²SCAN+rVV10", "starting_structure": "a calculated one from the Materials Project"}, "values": {"refractive_index_at_long_wavelengths": 1.53, "electronic_permittivity": 2.34, "refractive_index_at_589_nm": 1.54, "refractive_index_at_589_nm_by_polarisation": {"at 49° from c": 1.5, "at 8° from b": 1.55, "at 36° from a": 1.57}, "birefringence_at_long_wavelengths": 0.062, "birefringence_at_589_nm": 0.064, "abbe_number": 87, "onset_of_direct_absorption_at_1_per_μm_eV": 9.13, "onset_above_band_gap_eV": 1.05, "onset_of_direct_absorption_at_10_per_μm_eV": 9.71, "direct_absorption_at_589_nm_per_μm": 0, "efficiency_of_an_ideal_solar_cell_0.5_μm_thick_by_direct_absorption_percent": 0.0}, "ground_state": {"method": "r²SCAN+rVV10", "program": "dft", "energy_above_hull_meV_per_atom": 4, "magnetic_order": "none"}, "notes_on_the_results": {"notes": ["Every transition is moved up by 1.31 eV, which makes the least direct gap 8.09 eV, as in HSE06. That is also its band gap, to within 0.02 eV.", "The transition across r²SCAN+rVV10's least direct gap, at Γ, is weak: its Kane energy 2|p|²/m is 0.01 eV, as a mean over polarisations. The first transition at that point whose mean Kane energy is 1 eV or more lies 1.71 eV higher.", "Direct absorption that is under 1 per μm, but can still matter in a thick piece, begins at the least direct gap of 8.09 eV.", "Some polarisation reaches 1 per μm at 9.03 eV, and at 9.36 eV all of them do, a spread of 0.33 eV. The first polarisation lies at 35° from b and the last at 31° from c, 80° apart.", "Up to 15 eV, the mean ε₂, smoothed, has a peak of 4.1 at 11.9 eV.", "The remaining notes are on the crystal's structure and ground state.", "Learned potentials relaxed some other structures of this formula and put them higher, and DFT didn't calculate them, so one may still be lower."]}, "run_times": {"this_property": ["HSE06 single point with band energies (27 atoms, 18 k-points, bands at 6 k-points): 20 s on 16 vCPUs (AMD EPYC).", "r²SCAN+rVV10 single point with independent-particle optics, 2 runs (27 atoms, 60 k-points): 17 s (1 k-point for the optics, 60 empty bands) and 3.0 min (87 empty bands) on 16 vCPUs (AMD EPYC).", "Together these used 58 vCPU-minutes."]}}